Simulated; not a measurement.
{"series": "The ions of Pt(MeCp)Meₙ, in the gas", "what_changes": "the number of Me ligands, n", "about": "These values are gathered from the members' own records, and the series may have further members that aren't given here. A pair of members is compared in the methods that have both. The methods disagree on it if two put it in opposite orders, each by more than any stated margin, and it's otherwise too close to tell if one is within that margin. Signs are counted likewise. A percentage is null where the mean size is within the margin. Agreement between methods doesn't show that they're right.", "quantities": [{"quantity": "the vertical ionisation energy, in eV", "methods_and_checks": ["Single points in PySCF, in a triple-zeta basis with diffuse functions (quadruple zeta for CCSD(T)), on ωB97X-D3(BJ) structures, with a shared spin–orbit shift and, unless the value is vertical, zero-point energy. A member may never have been made. The check that follows covers only the members that are marked as within it. On 24 measured vertical ionisation energies of transition metals' compounds (d⁰ and d¹⁰ halides and oxides, metallocenes and two carbonyls), ωB97M-V is off by a mean of 0.22 eV (2.3%), which passes the limit of 5% that was set beforehand, as do its trends."], "members": [{"member": "Pt(MeCp)", "ωB97M-V": 7.03, "PBE0-D3(BJ)": 7.12, "r²SCAN-D4": 7.17, "B2GP-PLYP-D3(BJ)": 6.98, "CCSD(T)": 7.1}, {"member": "Pt(MeCp)Me", "note": "The triplet of Pt(MeCp)Me lies too close to its singlet to be sure of its spin.", "ωB97M-V": 7.47, "PBE0-D3(BJ)": 7.33, "r²SCAN-D4": 7.24, "B2GP-PLYP-D3(BJ)": 7.45, "CCSD(T)": 7.58}, {"member": "Pt(MeCp)Me2", "ωB97M-V": 6.98, "PBE0-D3(BJ)": 6.88, "r²SCAN-D4": 6.8, "B2GP-PLYP-D3(BJ)": 6.73}, {"member": "Pt(MeCp)Me3", "ωB97M-V": 7.9, "PBE0-D3(BJ)": 7.73, "r²SCAN-D4": 7.6, "B2GP-PLYP-D3(BJ)": 7.85}], "agreement": {"margin": 0.05, "all methods": {"on_each_member's_sign": {"agree": 4, "disagree": 0}, "on_each_pair's_order": {"agree": 5, "disagree": 0, "too_close_to_tell": 1}}, "PBE0-D3(BJ) against ωB97M-V": {"on_each_member's_sign": {"agree": 4, "disagree": 0}, "on_each_pair's_order": {"agree": 5, "disagree": 0, "too_close_to_tell": 1}, "mean_difference": -0.08, "mean_absolute_difference_as_percent_of_the_mean_size": 1.7, "mean_absolute_difference_in_changes_between_members_as_percent_of_their_mean_size": 25.6}, "r²SCAN-D4 against ωB97M-V": {"on_each_member's_sign": {"agree": 4, "disagree": 0}, "on_each_pair's_order": {"agree": 5, "disagree": 0, "too_close_to_tell": 1}, "mean_difference": -0.143, "mean_absolute_difference_as_percent_of_the_mean_size": 2.9, "mean_absolute_difference_in_changes_between_members_as_percent_of_their_mean_size": 42.8}, "B2GP-PLYP-D3(BJ) against ωB97M-V": {"on_each_member's_sign": {"agree": 4, "disagree": 0}, "on_each_pair's_order": {"agree": 5, "disagree": 0, "too_close_to_tell": 1}, "mean_difference": -0.0925, "mean_absolute_difference_as_percent_of_the_mean_size": 1.3, "mean_absolute_difference_in_changes_between_members_as_percent_of_their_mean_size": 21.6}, "CCSD(T) against ωB97M-V": {"on_each_member's_sign": {"agree": 2, "disagree": 0}, "on_each_pair's_order": {"agree": 1, "disagree": 0}, "mean_difference": 0.09, "mean_absolute_difference_as_percent_of_the_mean_size": 1.2, "mean_absolute_difference_in_changes_between_members_as_percent_of_their_mean_size": 9.1}}}, {"quantity": "the adiabatic ionisation energy, in eV", "methods_and_checks": ["Single points in PySCF, in a triple-zeta basis with diffuse functions (quadruple zeta for CCSD(T)), on ωB97X-D3(BJ) structures, with a shared spin–orbit shift and, unless the value is vertical, zero-point energy. A member may never have been made. Each ion has the lowest form that any start reached. Other isomers weren't searched for, and may lie lower. The check that follows covers only the members that are marked as within it. On 23 measured adiabatic ionisation energies of transition metals' compounds (small oxides, carbonyls, Cp compounds and three monofluorides), ωB97M-V is off by a mean of 0.22 eV (2.9%), which passes the limit of 5% that was set beforehand, as do its trends."], "members": [{"member": "Pt(MeCp)", "note": "It's within the check.", "ωB97M-V": 6.69, "PBE0-D3(BJ)": 6.86, "r²SCAN-D4": 6.98, "B2GP-PLYP-D3(BJ)": 6.67, "CCSD(T)": 6.72}, {"member": "Pt(MeCp)Me", "note": "The triplet of Pt(MeCp)Me lies too close to its singlet to be sure of its spin.", "ωB97M-V": 6.83, "PBE0-D3(BJ)": 6.75, "r²SCAN-D4": 6.74, "B2GP-PLYP-D3(BJ)": 6.87, "CCSD(T)": 6.98}, {"member": "Pt(MeCp)Me2", "ωB97M-V": 6.74, "PBE0-D3(BJ)": 6.65, "r²SCAN-D4": 6.61, "B2GP-PLYP-D3(BJ)": 6.53}, {"member": "Pt(MeCp)Me3", "ωB97M-V": 7.54, "PBE0-D3(BJ)": 7.38, "r²SCAN-D4": 7.25, "B2GP-PLYP-D3(BJ)": 7.46}], "agreement": {"margin": 0.05, "all methods": {"on_each_member's_sign": {"agree": 4, "disagree": 0}, "on_each_pair's_order": {"agree": 4, "disagree": 1, "too_close_to_tell": 1}}, "PBE0-D3(BJ) against ωB97M-V": {"on_each_member's_sign": {"agree": 4, "disagree": 0}, "on_each_pair's_order": {"agree": 4, "disagree": 1, "too_close_to_tell": 1}, "mean_difference": -0.04, "mean_absolute_difference_as_percent_of_the_mean_size": 1.8, "mean_absolute_difference_in_changes_between_members_as_percent_of_their_mean_size": 37.9}, "r²SCAN-D4 against ωB97M-V": {"on_each_member's_sign": {"agree": 4, "disagree": 0}, "on_each_pair's_order": {"agree": 4, "disagree": 1, "too_close_to_tell": 1}, "mean_difference": -0.055, "mean_absolute_difference_as_percent_of_the_mean_size": 2.9, "mean_absolute_difference_in_changes_between_members_as_percent_of_their_mean_size": 67.4}, "B2GP-PLYP-D3(BJ) against ωB97M-V": {"on_each_member's_sign": {"agree": 4, "disagree": 0}, "on_each_pair's_order": {"agree": 5, "disagree": 0, "too_close_to_tell": 1}, "mean_difference": -0.0675, "mean_absolute_difference_as_percent_of_the_mean_size": 1.3, "mean_absolute_difference_in_changes_between_members_as_percent_of_their_mean_size": 30.7}, "CCSD(T) against ωB97M-V": {"on_each_member's_sign": {"agree": 2, "disagree": 0}, "on_each_pair's_order": {"agree": 1, "disagree": 0}, "mean_difference": 0.09, "mean_absolute_difference_as_percent_of_the_mean_size": 1.3, "mean_absolute_difference_in_changes_between_members_as_percent_of_their_mean_size": 85.7}}}, {"quantity": "the adiabatic electron affinity, in eV", "methods_and_checks": ["Single points in PySCF, in a triple-zeta basis with diffuse functions (quadruple zeta for CCSD(T)), on ωB97X-D3(BJ) structures, with a shared spin–orbit shift and, unless the value is vertical, zero-point energy. A member may never have been made. Each ion has the lowest form that any start reached. Other isomers weren't searched for, and may lie lower. The check that follows covers only the members that are marked as within it. On 36 measured adiabatic electron affinities of transition metals' compounds (mostly oxides and carbonyls, with only two halides), ωB97M-V is off by a mean of 0.20 eV (9.8%), which passes the limit of 12% that was set beforehand, as do its trends."], "members": [{"member": "Pt(MeCp)", "note": "Pt(MeCp)⁻ has 1 stretched or broken Pt–C bond (3.73 Å). So this value isn't comparable with an intact ion's.", "ωB97M-V": 1.44, "PBE0-D3(BJ)": 1.36, "r²SCAN-D4": 1.33, "B2GP-PLYP-D3(BJ)": 1.61, "CCSD(T)": 1.65}, {"member": "Pt(MeCp)Me", "note": "Pt(MeCp)Me⁻ has 1 stretched or broken Pt–C bond (3.09 Å). So this value isn't comparable with an intact ion's. The triplet of Pt(MeCp)Me lies too close to its singlet to be sure of its spin.", "ωB97M-V": 1.5, "PBE0-D3(BJ)": 1.47, "r²SCAN-D4": 1.52, "B2GP-PLYP-D3(BJ)": 1.35, "CCSD(T)": 1.45}, {"member": "Pt(MeCp)Me2", "ωB97M-V": 1.58, "PBE0-D3(BJ)": 1.5, "r²SCAN-D4": 1.5, "B2GP-PLYP-D3(BJ)": 1.63}, {"member": "Pt(MeCp)Me3", "note": "Pt(MeCp)Me3⁻ has 3 stretched or broken Pt–C bonds (3.01, 3.76, 3.78 Å). So this value isn't comparable with an intact ion's.", "ωB97M-V": 0.23, "PBE0-D3(BJ)": 0.24, "r²SCAN-D4": 0.35, "B2GP-PLYP-D3(BJ)": 0.08}], "agreement": {"margin": 0.05, "all methods": {"on_each_member's_sign": {"agree": 4, "disagree": 0}, "on_each_pair's_order": {"agree": 3, "disagree": 1, "too_close_to_tell": 2}}, "PBE0-D3(BJ) against ωB97M-V": {"on_each_member's_sign": {"agree": 4, "disagree": 0}, "on_each_pair's_order": {"agree": 5, "disagree": 0, "too_close_to_tell": 1}, "mean_difference": -0.045, "mean_absolute_difference_as_percent_of_the_mean_size": 4.2, "mean_absolute_difference_in_changes_between_members_as_percent_of_their_mean_size": 7.8}, "r²SCAN-D4 against ωB97M-V": {"on_each_member's_sign": {"agree": 4, "disagree": 0}, "on_each_pair's_order": {"agree": 5, "disagree": 0, "too_close_to_tell": 1}, "mean_difference": -0.0125, "mean_absolute_difference_as_percent_of_the_mean_size": 6.9, "mean_absolute_difference_in_changes_between_members_as_percent_of_their_mean_size": 19.2}, "B2GP-PLYP-D3(BJ) against ωB97M-V": {"on_each_member's_sign": {"agree": 4, "disagree": 0}, "on_each_pair's_order": {"agree": 4, "disagree": 1, "too_close_to_tell": 1}, "mean_difference": -0.02, "mean_absolute_difference_as_percent_of_the_mean_size": 10.9, "mean_absolute_difference_in_changes_between_members_as_percent_of_their_mean_size": 28.2}, "CCSD(T) against ωB97M-V": {"on_each_member's_sign": {"agree": 2, "disagree": 0}, "on_each_pair's_order": {"agree": 0, "disagree": 1}, "mean_difference": 0.08, "mean_absolute_difference_as_percent_of_the_mean_size": 8.8, "mean_absolute_difference_in_changes_between_members_as_percent_of_their_mean_size": 433.3}}}, {"quantity": "the peak of the total cross section for ionisation by electrons, in Å²", "methods_and_checks": ["The binary-encounter-Bethe (BEB) model, on PySCF's Hartree–Fock orbitals with its threshold moved to DFT's ionisation energy, or on G₀W₀'s levels from ωB97X-D3(BJ). Both have core potentials beyond Ne. On 1 measured peak cross section of a transition metal's compound, BEB on Hartree–Fock's levels is off by 0.30 Å² (2.0%), but that is too few to judge."], "members": [{"member": "Pt(MeCp)", "BEB on Hartree–Fock's levels": 21.4, "BEB on G₀W₀'s levels": 25.0}, {"member": "Pt(MeCp)Me", "note": "The triplet of Pt(MeCp)Me lies too close to its singlet to be sure of its spin.", "BEB on Hartree–Fock's levels": 22.9, "BEB on G₀W₀'s levels": 27.0}, {"member": "Pt(MeCp)Me2", "BEB on Hartree–Fock's levels": 25.1, "BEB on G₀W₀'s levels": 29.8}, {"member": "Pt(MeCp)Me3", "BEB on Hartree–Fock's levels": 28.3, "BEB on G₀W₀'s levels": 33.1}], "agreement": {"BEB on G₀W₀'s levels against BEB on Hartree–Fock's levels": {"on_each_member's_sign": {"agree": 4, "disagree": 0}, "on_each_pair's_order": {"agree": 6, "disagree": 0}, "mean_difference": 4.3, "mean_absolute_difference_as_percent_of_the_mean_size": 17.6, "mean_absolute_difference_in_changes_between_members_as_percent_of_their_mean_size": 18.3}}}, {"quantity": "the mean static electronic polarisability, in Å³", "methods_and_checks": ["ωB97M-V without its VV10 term, in PySCF, with all electrons in x2c-TZVPPall and diffuse functions. The polarisability is the electronic part alone, from the dipole in small static fields. The check that follows covers only the members that are marked as within it. On 16 measured polarisabilities (of hydrides, halides, three metallocenes and OsO4), ωB97M-V is off by a mean of 0.31 Å³ (3.6%), which passes the limit of 6% that was set beforehand, as do its trends."], "members": [{"member": "Pt(MeCp)", "ωB97M-V": 16.4}, {"member": "Pt(MeCp)Me", "note": "The triplet of Pt(MeCp)Me lies too close to its singlet to be sure of its spin.", "ωB97M-V": 18.0}, {"member": "Pt(MeCp)Me2", "ωB97M-V": 19.8}, {"member": "Pt(MeCp)Me3", "ωB97M-V": 21.7}]}]}